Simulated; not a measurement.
{"formula": "Cs2PbCdBr6", "space_group": "Fm-3m", "property": "band gap", "method": {"name": "HSE06, without phonons or spin–orbit coupling, but for the values that name the coupling", "program": "dft", "known_error": "In our tests on ten halides of Tl or Pb, HSE06 without spin–orbit coupling missed the measured gap by 0.3 eV on average, either way."}, "notes": ["HSE06's band edges were sought on its k-mesh, at points where the ground state's bands lie at or near their edges, and where its own levels pointed to a narrower gap. So a place that symmetry doesn't fix is usually taken from those bands, and is only rough.", "The change that spin–orbit coupling makes to the gap is from HSE06 made self-consistent with it.", "In our tests on five halides of Tl or Pb, HSE06's gap with the coupling was 0.4 to 1.0 eV narrower than the measured one.", "Coordinates of k are in the reciprocal axes of the conventional cell."], "values": {"band_gap_eV": 2.61, "gap_type": "indirect", "valence_top_at": "X", "conduction_bottom_at": "L", "least_direct_gap_eV": 3.49, "least_direct_gap_at": "near k = (0.67, 0.41, 0.41)", "band_gap_with_spin_orbit_eV": 2.4, "least_direct_gap_with_spin_orbit_eV": 3.25}, "structure": {"cell": {"a": 11.364}, "sites": [["Cs", "8c", 0.25, 0.25, 0.25], ["Pb", "4a", 0, 0, 0], ["Cd", "4b", 0.5, 0.5, 0.5], ["Br", "24e", 0.2589, 0, 0]], "relaxed_in": "r²SCAN+rVV10", "starting_structure": "a calculated one from the Alexandria database"}, "ground_state": {"method": "r²SCAN+rVV10", "program": "dft", "energy_above_hull_meV_per_atom": 22, "band_gap_eV": 2.23, "band_gap_with_spin_orbit_eV": 2.04, "magnetic_order": "none"}, "run_times": {"this_property": ["HSE06 single point with band energies, 2 runs (10 atoms): 9 s (2×2×2 k-mesh, bands at 1 k-point) and 15 s (3×3×3 k-mesh, bands at 4 k-points) on 16 vCPUs (Intel Xeon).", "HSE06+SOC single point with band energies (10 atoms, 2×2×2 k-mesh, bands at 1 k-point): 21 s on 16 vCPUs (Intel Xeon).", "Together these used 12 vCPU-minutes."]}}